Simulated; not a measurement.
{"series": "Films of Cu2HfAl (Heusler) with diffuse faces", "what_changes": "the face and the current's direction", "about": "These values are gathered from the members' own records, and the series may have further members that aren't given here. A pair of members is compared in the methods that have both. The methods disagree on it if two put it in opposite orders, each by more than any stated margin, and it's otherwise too close to tell if one is within that margin. Signs are counted likewise. A percentage is null where the mean size is within the margin. Agreement between methods doesn't show that they're right.", "quantities": [{"quantity": "the resistivity at 10 nm and 295 K, in µΩ cm", "methods_and_checks": ["Plane-wave PAW DFT, on perfect crystals, each at its functional's own 0 K lattice. Each film or square line is a flawless single crystal at 295 K, with the bulk's bands, and with walls that are assumed to scatter every electron diffusely. Grain boundaries, liners, surface states and confinement are left out, so the narrowest widths only show that model's limit. It's solved in the relaxation-time approximation, in which each state takes the transport time of the nearest patch of the Fermi surface in the bulk's full Boltzmann solution for scattering by phonons. A mean is over 192 evenly spread orientations, as for long grains in series. This model passed its lab check on elemental metals' films. With diffuse faces the main method differed from 16 measured rises in resistivity of thin single-crystal films, of 6 elemental metals and nearly all from one laboratory, by 39% on average (12 too low), where our limit for passing is 50%, and gave about half of the one magnet's. It differed from 12 less certain values by a factor of 1.5 on average. An earlier study of this model missed a stricter limit on more films. Lines are unchecked. No compound has a firm check. The indices count a conventional cell whose a, b and c are 6.16, 6.16 and 6.16 Å."], "members": [{"member": "(001), with the current along [110]", "r²SCAN": 17.1, "PBEsol": 17.6, "RPBE": 17.9, "r²SCAN with spin–orbit coupling": 17.4}, {"member": "(001), with the current at right angles to [110]", "r²SCAN": 17.1, "PBEsol": 17.6, "RPBE": 17.9, "r²SCAN with spin–orbit coupling": 17.4}, {"member": "(110), with the current along [1-10]", "r²SCAN": 19.7, "PBEsol": 19.8, "RPBE": 20.4, "r²SCAN with spin–orbit coupling": 19.9}, {"member": "(110), with the current at right angles to [1-10]", "r²SCAN": 16.7, "PBEsol": 17.3, "RPBE": 17.6, "r²SCAN with spin–orbit coupling": 16.9}, {"member": "(111), with the current along [10-1]", "r²SCAN": 19.9, "PBEsol": 20.1, "RPBE": 20.6, "r²SCAN with spin–orbit coupling": 20.1}, {"member": "(111), with the current at right angles to [10-1]", "r²SCAN": 19.9, "PBEsol": 20.1, "RPBE": 20.6, "r²SCAN with spin–orbit coupling": 20.1}], "agreement": {"margin": 0.2, "all methods": {"on_each_member's_sign": {"agree": 6, "disagree": 0}, "on_each_pair's_order": {"agree": 11, "disagree": 0, "too_close_to_tell": 4}}, "PBEsol against r²SCAN": {"on_each_member's_sign": {"agree": 6, "disagree": 0}, "on_each_pair's_order": {"agree": 11, "disagree": 0, "too_close_to_tell": 4}, "mean_difference": 0.35, "mean_absolute_difference_as_percent_of_the_mean_size": 1.9, "mean_absolute_difference_in_changes_between_members_as_percent_of_their_mean_size": 13.7}, "RPBE against r²SCAN": {"on_each_member's_sign": {"agree": 6, "disagree": 0}, "on_each_pair's_order": {"agree": 11, "disagree": 0, "too_close_to_tell": 4}, "mean_difference": 0.767, "mean_absolute_difference_as_percent_of_the_mean_size": 4.2, "mean_absolute_difference_in_changes_between_members_as_percent_of_their_mean_size": 5.2}, "r²SCAN with spin–orbit coupling against r²SCAN": {"on_each_member's_sign": {"agree": 6, "disagree": 0}, "on_each_pair's_order": {"agree": 11, "disagree": 0, "too_close_to_tell": 4}, "mean_difference": 0.233, "mean_absolute_difference_as_percent_of_the_mean_size": 1.3, "mean_absolute_difference_in_changes_between_members_as_percent_of_their_mean_size": 3.0}}}]}